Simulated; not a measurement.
{"formula": "FeCrO3", "space_group": "R-3", "property": "surface energy and band edges", "of": {"face": "(0 0 0 1)", "termination": "Fe, with 3 O at 0.81 Å beneath it as cut"}, "method": {"name": "r²SCAN+U (U = 2.5 eV on Fe and 1 eV on Cr) on a slab, with HSE06 for the band edges that are marked so", "program": "dft", "known_error": "Magnets with a gap are untested, and on ten faces of other crystals ionisation energies were on average 0.8 eV too low in r²SCAN and 0.4 eV off in HSE06, and up to 1.7 and 1.1 too low. No slab in those tests had a U."}, "notes": ["The slab was started in the crystal's magnetic order, and no other was tried at the face.", "The moments are sizes, for each element's outermost atoms, however deep those lie. Each is within a sphere whose radius is about 0.4 of its atom's shortest bond, so a change in that bond at the face changes the value by that alone.", "The cut breaks 27.4 Fe–O (2.15 Å) bonds per nm², for the two new faces together.", "With a U, the d or f electrons at a face may have several states, and no other was sought.", "The slab is bare and stoichiometric. A learned potential (PET-OMat) chose its cut and starting positions, from which r²SCAN+U relaxed it, with its middle held. A reconstruction may have been missed.", "The remaining notes are on the crystal's structure and ground state.", "In our tests on oxides, the gap in r²SCAN with a U missed measured ones by 0.5 eV on average, and was about as often too wide as too narrow.", "r²SCAN+U can choose the wrong magnetic order, or give one to a crystal that really has none."], "values": {"surface_energy_J_per_m2": 1.22, "ionisation_energy_eV": 4.9, "electron_affinity_eV": 3.18, "ionisation_energy_hse06_eV": 5.65, "electron_affinity_hse06_eV": 2.89, "gap_at_face_eV": 1.71, "tensile_surface_stress_averaged_over_directions_N_per_m": -1.5, "outer_atoms_move_out_from_slab_middle_A": {"Fe": -0.51}, "moment_within_spheres_of_topmost_atoms_μB": {"Fe": 3.54, "Cr": 2.25}, "their_moment_within_spheres_in_the_crystal_μB": {"Fe": 3.9, "Cr": 2.34}}, "structure": {"cell": {"a": 5.028, "c": 13.621}, "sites": [["Fe", "6c", 0, 0, 0.1408], ["Cr", "6c", 0, 0, 0.3459], ["O", "18f", 0.0064, 0.3076, 0.252]], "relaxed_in": "r²SCAN+U (U = 2.5 eV on Fe and 1 eV on Cr)", "starting_structure": "a calculated one from the Materials Project", "slab": {"atoms": 50, "thickness_A": 22.7, "surface_cell": {"a": 5.03, "b": 5.03, "gamma": 120.0}}}, "ground_state": {"method": "r²SCAN+U", "program": "dft", "energy_above_hull_meV_per_atom": 5, "magnetic_order": "ferrimagnetic"}, "run_times": {"this_property": ["The learned potential PET-OMat, first guess at the structure, which DFT may not use (10 atoms): 8 s on 4 vCPUs (Intel Xeon).", "The learned potential PET-OMat, screening and relaxations of candidate slabs, 3 runs (at most 96 atoms): from 53 s (1 face) to 3.9 min (14 faces) on 16 vCPUs (AMD EPYC), summing to 6.0 min.", "r²SCAN+U relaxation in a fixed cell, 6 runs (spin-polarised, cell with vacuum): from 20 s (30 atoms, 16 k-points, 6 steps) to 57 s (50 atoms, 25 k-points, 3 steps) on 16 vCPUs (AMD EPYC), summing to 3.4 min.", "r²SCAN+U single point, 5 runs (spin-polarised): from 15 s (10 atoms, 96 k-points) to 34 s (10 atoms, 324 k-points) on 4 vCPUs (AMD EPYC), summing to 1.8 min.", "r²SCAN+U single point, 7 runs (spin-polarised, cell with vacuum): from 14 s (30 atoms, 12 k-points) to 70 s (50 atoms, 36 k-points) on 16 vCPUs (AMD EPYC), summing to 3.5 min.", "r²SCAN+U single point with band energies, 3 runs (50 atoms, spin-polarised, cell with vacuum): from 58 s (16 k-points, bands at 14 k-points) to 2.9 min (36 k-points, bands at 38 k-points) on 16 vCPUs (AMD EPYC), summing to 5.5 min.", "r²SCAN+U single point with band energies (10 atoms, 4×4×4 k-mesh, bands at 1 k-point, spin-polarised): 9 s on 4 vCPUs (AMD EPYC).", "HSE06 single point with band energies (10 atoms, 4×4×4 k-mesh, bands at 4 k-points, spin-polarised): 22 s on 16 vCPUs (AMD EPYC).", "HSE06 single point, 3 runs (30 atoms, spin-polarised, cell with vacuum): from 8.2 min (9 k-points) to 23 min (12 k-points) on 16 vCPUs (AMD EPYC), summing to 41 min.", "Together these used 16 vCPU-hours.", "These runs were for 3 cuts of its faces together."]}}